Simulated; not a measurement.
{"formula": "VW4Mo", "space_group": "C2/m", "property": "optical response and colour of a metal", "method": {"name": "r²SCAN", "program": "dft", "known_error": "In our tests on 21 metals, its reflectance near 633 nm missed the measured one by 4 percentage points in the median, but by 19 to 28 in copper, TiN and AuAl₂, and in an earlier test by 38 in VN."}, "notes": ["The spectrum is that of independent particles, without local fields or spin–orbit coupling. The free electrons' damping isn't calculated, but taken as 0.1 eV. The transitions between bands are smeared by 0.1 eV, and their lifetimes, which would smooth peaks and dips, are left out.", "A reflectance is a flat surface's at normal incidence, and the colour is that of its mirror reflection in daylight. They and ε are means over polarisations. The film is free-standing and has that mean ε, and the sunlight is AM1.5G. The sphere is far smaller than the wavelength, and a value for a range is a mean over photon energy.", "The lowest plasmon is taken as the first energy at which ε₁ rises through zero with an ε₂ under 2, or under 5 if that zero is sharp. The strongest peak of energy loss can lie far higher. Over 8 eV ε₁ often grazes zero, so the plasmon can be many eV wide, and another zero could have counted. Its energy hasn't been tested against measurement."], "caution": "The crystal's structure or ground state is in some doubt; see the notes after the results.", "structure": {"cell": {"a": 9.903, "b": 3.137, "c": 6.266, "beta": 108.42}, "sites": [["V", "2a", 0, 0, 0], ["W", "4i", 0.3343, 0, 0.1648], ["W", "4i", 0.3345, 0, 0.6695], ["Mo", "2c", 0, 0, 0.5]], "relaxed_in": "r²SCAN", "starting_structure": "a calculated one from the Alexandria database"}, "values": {"unscreened_plasma_energy_of_free_electrons_eV": 6.86, "least_unscreened_plasma_energy_over_polarisations_eV": 6.68, "polarisation_of_plasmon_and_onset": "none, as they are those of the mean ε", "lowest_plasmon_eV": 10.75, "interband_onset_eV": null, "reflectance_percent": {"450 nm": 54, "550 nm": 55, "633 nm": 59, "650 nm": 59}, "permittivity_at_633_nm": {"ε1": -1.5, "ε2": 25}, "interband_ε2": {"0.5 eV": 25, "0.75 eV": 25, "1 eV": 34, "1.25 eV": 34, "1.5 eV": 31, "2 eV": 24, "3 eV": 23, "5 eV": 23}, "plasmonic_quality_−ε1/ε2_at_633_nm": 0.06, "colour_CIELAB": {"L*": 79, "a*": 2, "b*": 2, "C*": 3}, "sunlight_absorbed_by_an_opaque_piece_percent": 37, "daylight_through_a_10_nm_film_percent": 19, "width_of_hyperbolic_range_eV": 0.0, "absorption_of_a_small_sphere_in_water_um2_per_um3": {"400 to 700 nm": 11, "700 to 1350 nm": 4.2}, "mean_interband_ε2_from_800_to_2500_nm": 30}, "ground_state": {"method": "r²SCAN", "program": "dft", "energy_above_hull_meV_per_atom": 7, "magnetic_order": "none"}, "notes_on_the_results": {"notes": ["The free electrons' plasma energy is 6.86 eV (7.0 at 29° from c, 6.9 along b and 6.7 at 10° from a). The mean ε₁ first rises through zero at 2.07 eV, but with an ε₂ of 24 that is too damped to count as a plasmon. The lowest zero that is sharp, or has little loss, is the plasmon at 10.75 eV.", "Up to 8 eV, the mean ε₂ of the transitions between bands has local peaks of 35 at 1.1 eV and 23 at 5.0 eV. It is already over 1 at 0.3 eV, the lowest energy that is looked at, so no onset is given. A clear window, in which it stays under 1 just above the plasmon, is looked for only where the plasmon lies under 5 eV.", "The absorption of a small sphere of it in water has no strong, clear peak between 0.5 and 5 eV, but rises to 23 μm² per μm³ by 5 eV. The sphere's plasmon needs ε₁ near −3.5 and a small ε₂.", "From 3.12 eV to 3.51 eV, ε₁ is negative for one polarisation and positive for another. But to count as hyperbolic it has to be larger in size than ε₂ in both, and no such range is 0.05 eV wide. Within that stretch it comes nearest at 3.36 eV, where ε is −0.96 + 19i along b and 0.88 + 20i nearly perpendicular to the bc plane.", "The remaining notes are on the crystal's structure and ground state.", "Another structure of this formula, one from Alexandria in space group P-3m1, lies 7 meV per atom below the crystal."]}, "run_times": {"this_property": ["r²SCAN single point with independent-particle optics (6 atoms, 800 k-points, 400-point k-mesh for the optics, 102 bands, k·p interpolation between the k-points): 2.7 min on 4 vCPUs (AMD EPYC)."]}}